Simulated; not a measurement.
{"formula": "Li4TaO5", "space_group": "I4/m", "property": "surface energy and work function", "of": {"face": "(1 0 1)", "terminations": ["O, with Li at 0.33 Å, O at 0.69 Å and Ta at 0.98 Å beneath it as cut", "Li, with O at 0.27 Å beneath it as cut"]}, "method": {"name": "r²SCAN on a slab", "program": "dft", "known_error": "In our r²SCAN tests on four faces of Fe and Ni, work functions were 0.25 to 1.0 eV too low, and Fe's mean surface energy matched measurement; other magnets' are untested."}, "notes": ["The slab was started in the crystal's magnetic order, and no other was tried at the face.", "The surface stress is rough: in our test on one face of a metal, it went from 0.8 to 1.9 N/m with the mesh and the thickness.", "The cut breaks 30.8 Li–O (2.03 to 2.34 Å) and 3.9 Ta–O (2.04 Å) bonds per nm², for the two new faces together.", "The slab's two sides differ, so its energy and stress are their means, and any pair of numbers is in the order of the terminations.", "The slab is bare and stoichiometric. A learned potential (PET-OMat) chose its cut and starting positions, from which r²SCAN relaxed it, with its middle held. A reconstruction may have been missed, and no other thickness was tried.", "The values leave out spin–orbit coupling.", "The remaining notes are on the crystal's structure and ground state.", "r²SCAN can give a metal moments that are too large, or that the real one lacks, and can choose the wrong order."], "caution": "Some of these results are doubtful; see the notes after them.", "structure": {"cell": {"a": 6.656, "c": 4.074}, "sites": [["Li", "8h", 0.1875, 0.4229, 0], ["Ta", "2a", 0, 0, 0], ["O", "2b", 0, 0, 0.5], ["O", "8h", 0.0838, 0.7176, 0]], "relaxed_in": "r²SCAN", "starting_structure": "a calculated one from the Alexandria database", "slab": {"atoms": 30, "thickness_A": 10.4, "surface_cell": {"a": 5.13, "b": 5.13, "gamma": 80.9}}}, "values": {"mean_surface_energy_J_per_m2": 0.89, "work_function_eV": [7.24, 5.2], "mean_tensile_surface_stress_averaged_over_directions_N_per_m": -0.6, "outer_atoms_move_out_from_slab_middle_A": [{"O": 0.38}, {"Li": -0.32}]}, "ground_state": {"method": "r²SCAN", "program": "dft", "energy_above_hull_meV_per_atom": 110, "magnetic_order": "ferromagnetic"}, "notes_on_the_results": {"notes": ["Relaxing moves O atoms by up to 1.3 Å, so the values are of a face that has rearranged, and may no longer end as it was cut.", "Another cut of this face gives 0.91 J/m², as the mean of its two sides.", "The remaining notes are on the crystal's structure and ground state.", "The crystal's carriers and moments are those of holes in its anions' p bands. A functional without exact exchange spreads such holes too far, and so can a hybrid on the same symmetric structure. A real crystal would probably trap them, on single anions or in bonds between two, and not be a magnetic metal."]}, "run_times": {"this_property": ["The learned potential PET-OMat, first guess at the structure, which DFT may not use (10 atoms): 8 s on 4 vCPUs (Intel Xeon).", "The learned potential PET-OMat, screening and relaxations of candidate slabs, 3 runs (at most 96 atoms): from 83 s (1 face) to 4.8 min (14 faces) on 16 vCPUs, summing to 8.3 min.", "r²SCAN relaxation in a fixed cell, 4 runs (spin-polarised, cell with vacuum): from 26 s (30 atoms, 81 k-points, 7 steps) to 7.3 min (60 atoms, 30 k-points, 18 steps) on 16 vCPUs, summing to 14 min.", "r²SCAN single point (30 atoms, 196 k-points, spin-polarised, cell with vacuum): 4 s on one H100 GPU.", "r²SCAN single point, 5 runs (spin-polarised): from 19 s (10 atoms, 2,299 k-points) to 4.4 min (60 atoms, 63 k-points, cell with vacuum) on 16 vCPUs, summing to 8.8 min.", "r²SCAN single point, 2 runs (10 atoms, spin-polarised): 53 s (14×14×14 k-mesh) and 2.7 min (2,520 k-points) on 4 vCPUs (Intel Xeon 6975P-C).", "Together these used 8.6 vCPU-hours and 4 s of an H100.", "These runs were for 4 cuts of its faces together."]}}